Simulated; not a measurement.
{"step": "Ni(CH3NC(CH3)NCH2)* → Ni* + CH3NC(CH3)NCH2*", "face": "NiAl(110)", "about": "Part of a network of reactions for the thermal atomic layer deposition of NiAl on itself. The slab was cut from the crystal at rev-vdW-DF2's lattice (a = 2.881 Å), and is 6.2 Å thick, with its lowest 50% of atoms held and Al and Ni outermost. In rev-vdW-DF2 it had the lowest surface energy of 8 endings of 5 low-index faces that aren't polar, each in its smallest cell, at chemical potentials midway between those of the film's equilibria with its two neighbouring solids. In rev-vdW-DF2's tests of this slab with Cl, CO and an adatom, a finer k-mesh than the energies' moved an energy of adsorption by up to 0.02 eV (1.2%), a wider cell (where the site was the same) by 0.01 eV (1.1%), and more held layers by 0.04 eV (2.9%), where the percentages are of those energies' mean size.", "method": "Plane-wave PAW DFT in our DFT code. rev-vdW-DF2 made the structures and vibrations, from starts that learned potentials proposed, and r²SCAN+rVV10, optB88-vdW and RPBE are single points on those structures. optB88-vdW is close kin to rev-vdW-DF2, so their agreement shows little, and RPBE has no dispersion, so it binds large fragments too weakly. A star marks what is adsorbed. Each fragment is alone in its cell on a clean face, where a film that grows is crowded and rough. Energies are electronic, with no zero-point energy unless they say so. The slab is Al32Ni32, with its lowest 32 atoms held, in a cell of 0.94 nm² by 25 Å, with a dipole correction. Its k-mesh is 2×2 shifted for structures and 3×3 for energies, which are extrapolated from a Gaussian smearing of 0.2 eV. Each energy had a search for lower electronic states. rev-vdW-DF2's also tested for a magnet, and the other methods have spin only where it found one. Wavenumbers are with the slab held still, so by the reduced mass the stretch of a bond to one of its atoms is too low, by up to about half where that atom is much the lighter. Reactants and products are each at their lowest found, and apart, from runs that aren't among those timed here. Atoms count as bonded within 1.22 times the sum of their covalent radii plus 0.1 Å, and hollows of different stacking aren't told apart.", "search": "The learned potential PET-MAD began 32 scans, and refined the lowest, which it also tried at 24 other places. Another learned potential climbed from 32 copies of the lowest tops. DFT tried 4 of the lowest paths, and a lower one may exist. Moves between sites and conformers are taken to be faster than the step. One calculator jumped between all these structures, which is the likely cause of any warning on its trajectory's energy.", "known_errors": ["Against 15 barriers of small molecules on Ru, Rh, Ir and NiAl, derived from measurements (three are those of functionals that match molecular beams, one of them RPBE), the mean absolute error was 0.41 eV (46% of the mean size) in rev-vdW-DF2, 0.50 (55%) in r²SCAN+rVV10, 0.35 (39%) in optB88-vdW and 0.16 (18%) in RPBE. On average rev-vdW-DF2 put the 7 from the gas 0.56 eV (77%) too low, the 5 splittings on the surface 0.29 eV (31%) too low and the 3 recombinations 0.28 eV (22%) too high. In rev-vdW-DF2, 29 differences between them of over 0.2 eV (0.87 on average) were 58% off, and 86% had the right sign. So rev-vdW-DF2 missed our pass mark (0.2 eV and 25%, with differences under 50% off and 85% right in sign). RPBE met it. Trends between faces are barely tested. No measured case had a halogen, a precursor or a large ligand, or was on Mo or a silicide.", "In all 26 whole reactions that were checked against tabulated enthalpies (of metal halides, carbonyls and RuO₄), all four methods put the way from the gaseous precursor to the film too far uphill, by a mean 1.6 to 1.9 eV a molecule (47% to 57% of the mean size). Their spread doesn't show this error, and how it's shared among the steps is unknown.", "A random 162 steps were searched again on PET-MAD alone, about three times as hard and from another seed. In rev-vdW-DF2 its top was over 0.1 eV lower (about 14% of a typical barrier) in 24, and that much higher in 11. Only 10 of the lower ones were converged saddles that lead to the products, and those were at most 0.5 eV lower.", "As a test of the program alone, VASP made r²SCAN+rVV10 single points on the same structures for 1099 steps of smaller fragments without spin. Its barriers differed from our DFT code's by a mean 0.004 eV (0.6% of their mean size), and by at most 0.03."], "outcome": "The top is a saddle that was converged on DFT's forces, with a negative curvature along its mode. DFT relaxations from its two sides gave the structures before and after it. Those could stop at 0.05 eV/Å, so either may be a shelf and no true minimum.", "top_above_the_reactants_eV": {"rev-vdW-DF2": 0.52, "r²SCAN+rVV10": 0.58, "optB88-vdW": 0.54, "RPBE": 0.87, "range": "0.35 eV, 56% of their mean size (0.06 eV without RPBE)"}, "reaction_energy_eV": {"rev-vdW-DF2": 0.08, "r²SCAN+rVV10": 0.12, "optB88-vdW": 0.09, "RPBE": 0.3, "range": "0.22 eV, 149% of their mean size (0.04 eV without RPBE)", "signs": "agree"}, "rates": {"about": "By transition-state theory, at kT/h over the highest in free energy of the top and the two sides, with no tunnelling, diffusion or count of equivalent paths. Where two fragments meet, a constant is per site, and is to be multiplied by both coverages. The adsorbate's atoms vibrate harmonically on a rigid slab, with imaginary modes and those under 50 cm⁻¹ raised to that, which understates the entropy of what is loosely bound.", "°C": [200, 300, 400], "forward": {"rev-vdW-DF2_zero_point_change_to_the_top_eV": -0.04, "rev-vdW-DF2_prefactor_over_the_top_at_300_°C_per_s": "4.5e+12", "log10_rate_constant_per_s": {"rev-vdW-DF2": [7.5, 8.5, 9.1], "r²SCAN+rVV10": [6.9, 7.9, 8.6], "optB88-vdW": [7.2, 8.2, 8.9], "RPBE": [3.8, 5.4, 6.5], "range": [3.7, 3.1, 2.6], "range_without_RPBE": [0.6, 0.6, 0.5]}}, "backward": {"rev-vdW-DF2_zero_point_change_to_the_top_eV": -0.04, "rev-vdW-DF2_prefactor_over_the_top_at_300_°C_per_s": "5.2e+12", "log10_rate_constant_per_s": {"rev-vdW-DF2": [8.4, 9.2, 9.7], "r²SCAN+rVV10": [8.2, 9.1, 9.6], "optB88-vdW": [8.2, 9.0, 9.6], "RPBE": [7.1, 8.1, 8.8], "range": [1.3, 1.1, 0.9], "range_without_RPBE": [0.2, 0.2, 0.1]}}}, "in_rev-vdW-DF2": {"apart": {"Ni(CH3NC(CH3)NCH2)*": "Ni to 2 Al and 2 Ni; C to 1 Ni; N to 1 Al", "Ni*": "Ni to 2 Al and 2 Ni", "CH3NC(CH3)NCH2*": "C to 1 Ni; N to 1 Al and 1 Ni; N to 1 Al"}, "along_the_path": {"before": {"eV_against_the_top_on_the_structures_mesh": -0.05, "parting_Ni1–N11_Å": 2.07, "bonded": "Ni to 2 Al and 2 Ni; C to 1 Ni; N to 1 Al and 1 Ni; N to 1 Al"}, "top": {"eV_against_the_top_on_the_structures_mesh": 0.0, "parting_Ni1–N11_Å": 2.37, "bonded": "Ni to 2 Al and 2 Ni; C to 1 Ni; N to 1 Al and 1 Ni; N to 1 Al"}, "after": {"eV_against_the_top_on_the_structures_mesh": -0.35, "parting_Ni1–N11_Å": 3.55, "bonded": "Ni to 2 Al and 2 Ni; C to 1 Ni; N to 1 Al and 1 Ni; N to 1 Al"}}, "at_the_top": {"bonds_to_the_slab_Å": {"Ni1–Ni(s)": [2.28, 2.46], "Ni1–Al(s)": [2.38, 2.63], "C2–Ni(s)": [2.02], "N5–Al(s)": [2.0], "N5–Ni(s)": [2.11], "N11–Al(s)": [2.04]}, "own_bonds_Å": {"C2–N5": 1.48, "N5–C6": 1.38, "C6–C7": 1.5, "C6–N11": 1.35, "N11–C12": 1.47}, "bader_charge_e": -1.58, "bader_charges_e": {"Ni1": -0.36, "C2": 0.08, "N5": -1.28, "C6": 0.84, "C7": 0.02, "N11": -1.3, "C12": 0.32}, "work_function_eV": {"clean": 4.89, "with_it": 3.52}, "d_band_centre_of_the_bonded_atoms_when_clean_eV": -1.53, "largest_move_of_a_slab_atom_Å": 0.23, "wavenumbers_cm-1": "113i 56 75 98 118 124 141 186 201 212 222 250 295 356 464 476 525 599 659 785 910 978 997 1070 1087 1118 1122 1133 1294 1345 1361 1406 1412 1421 1432 1446 1457 2873 2909 2917 2918 2974 2985 3017 3064", "structure_Å": "Ni1 0.00 0.00 1.50; C2 3.53 -1.19 1.74; H3 4.16 -1.89 2.32; H4 3.45 -0.25 2.32; N5 2.20 -1.78 1.48; C6 1.23 -1.83 2.45; C7 1.59 -1.63 3.89; H8 2.08 -2.55 4.26; H9 0.71 -1.43 4.51; H10 2.31 -0.81 4.00; N11 0.03 -2.30 2.05; C12 -1.02 -2.61 3.03; H13 -1.23 -1.76 3.70; H14 -1.94 -2.84 2.48; H15 -0.74 -3.49 3.63; Al(s) -1.64 1.53 0.12; Al(s) 1.60 -0.71 -0.11; Ni(s) 0.86 1.67 -0.09; Ni(s) -1.02 -0.87 -0.34; Ni(s) 4.21 -0.78 -0.11; Ni(s) 2.39 -3.17 -0.10; Al(s) -0.13 -3.13 0.19"}}, "run_times": ["a search for a fragment's poses with the learned potential PET-MAD (79 atoms): 813 s on 16 vCPUs (AMD EPYC).", "a search for a step's saddles with the learned potential PET-MAD (79 atoms): 2,069 s on 16 vCPUs (AMD EPYC).", "rev-vdW-DF2 search for a saddle and its ends in our DFT code, with the learned potential PET-MAD choosing the steps, 2 runs (79 atoms): 690 to 721 s each on 16 vCPUs (AMD EPYC).", "rev-vdW-DF2 relaxation of a slab in our DFT code (64 atoms): 23 s on 16 vCPUs (AMD EPYC).", "rev-vdW-DF2 single point on a slab in our DFT code, with a search for lower electronic states, 3 runs (64 to 79 atoms): 12 to 249 s each on 16 vCPUs (AMD EPYC).", "r²SCAN+rVV10 single point on a slab in our DFT code, with a search for lower electronic states, 2 runs (64 to 79 atoms): 68 to 113 s each on 16 vCPUs (AMD EPYC).", "optB88-vdW single point on a slab in our DFT code, with a search for lower electronic states, 2 runs (64 to 79 atoms): 25 to 52 s each on 16 vCPUs (AMD EPYC).", "RPBE single point on a slab in our DFT code, with a search for lower electronic states, 2 runs (64 to 79 atoms): 17 to 42 s each on 16 vCPUs (AMD EPYC, Intel Xeon).", "searches for saddles and their ends with a learned potential, and not DFT (79 atoms): 19 s on one shared H100.", "rev-vdW-DF2 force constants of an adsorbate by finite differences in our DFT code, 3 runs (79 atoms): 390 to 455 s each on 16 vCPUs (AMD EPYC)."]}